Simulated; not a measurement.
{"formula": "NbCoRuGa", "space_group": "F-43m", "property": "relaxed structure and formation energy", "method": {"name": "r²SCAN", "program": "dft", "known_error": "On magnetic metals in our tests, it missed measured formation enthalpies by 0.08 eV per atom and volumes by 2% on average. Its competing phases and elements may have used any of our builds. Put on one zero, their energies agreed within 0.13 meV per atom in nine of ten, but about one magnetic run in fifty ended in another state."}, "notes": ["A learned potential took the relaxation's first steps, and DFT finished it. No distortion of lower symmetry was looked for, except any that an order of spins or orbitals brings, so the crystal may be unstable against one.", "The hull is built from a list of measured and predicted phases of these elements, in the same method. Most of those were relaxed by a learned potential and then loosely by DFT, which in a few left the potential's cell as it was.", "In our tests the cohesive energies of 22 transition metals missed by 0.4 eV per atom on average, and a compound carries its elements' errors in proportion.", "The states at the Fermi level are averaged over about 0.1 eV.", "Our list of phases has no other structure of this formula, so none was compared.", "r²SCAN puts the magnetic metals Cr, Fe and Co too low in energy beside many of their compounds, so one that has been made can seem unstable, most of all where that element is among its competing phases. In our tests, the formation energies of CoSb, Co₂P, Zr₂Co, HfCo₂, FeGe, FeSi and Cr₃Si lay about 0.1 to 0.2 eV per atom above measured ones, but those of Pt's alloys with Cr or Fe (CrPt₃, FePt, FePt₃ and Fe₃Pt) lay about as far below.", "r²SCAN can give a metal moments that are too large, or that the real one lacks, and can choose the wrong order."], "values": {"formation_energy_eV_per_atom": -0.399, "energy_above_hull_meV_per_atom": 67, "cohesive_energy_eV_per_atom": 5.47, "band_gap_eV": 0.0, "states_at_fermi_level_per_eV_per_atom": 0.36, "unenhanced_sommerfeld_coefficient_mJ_per_K2_per_mol_of_atoms": 0.84, "density_g_per_cm3": 9.56, "volume_Å3_per_atom": 14.01, "magnetic_order": "antiferromagnetic", "kind_of_order_is_decided_in_this_method": true, "net_moment_μB_per_formula_unit": 0.0, "dimensions_of_bonding": 3, "is_polar": false, "nearest_neighbours_Å": {"Co–Ga": 2.63, "Nb–Co": 2.63, "Ru–Ga": 2.63}, "neighbours": {"Nb": "4 Co at 2.63 Å, 4 Ru at 2.63 Å and 6 Ga at 3.04 Å", "Co": "4 Nb at 2.63 Å, 4 Ga at 2.63 Å and 6 Ru at 3.04 Å", "Ru": "4 Ga at 2.63 Å, 4 Nb at 2.63 Å and 6 Co at 3.04 Å", "Ga": "4 Co at 2.63 Å, 4 Ru at 2.63 Å and 6 Nb at 3.04 Å"}, "lowest_mixture_of_other_formulas": [{"formula": "Co2NbGa", "space_group": "Fm-3m", "share_of_atoms": 0.5, "formation_energy_eV_per_atom": -0.344, "structure_is_from": "the Materials Project"}, {"formula": "Ru2NbGa", "space_group": "Fm-3m", "share_of_atoms": 0.5, "formation_energy_eV_per_atom": -0.587, "structure_is_from": "the Materials Project"}], "energy_above_that_mixture_meV_per_atom": 67}, "structure": {"cell": {"a": 6.075}, "sites": [["Nb", "4a", 0, 0, 0], ["Co", "4c", 0.25, 0.25, 0.25], ["Ru", "4d", 0.75, 0.75, 0.75], ["Ga", "4b", 0.5, 0.5, 0.5]], "relaxed_in": "r²SCAN", "before_relaxation": {"source": "a calculated one from the Alexandria database", "space_group": "I-4m2", "cell": {"a": 4.102, "c": 6.744}, "sites": [["Nb", "2a", 0, 0, 0], ["Co", "2c", 0, 0.5, 0.25], ["Ru", "2d", 0, 0.5, 0.75], ["Ga", "2b", 0, 0, 0.5]]}}, "notes_on_the_results": {"notes": ["The crystal's relaxation began in space group I-4m2 with 4 atoms in the primitive cell, and ended within 0.03 Å of the higher symmetry of space group F-43m.", "The formation energy is relative to bcc Nb, ferromagnetic fcc Co (lower in r²SCAN than its usual form), hcp Ru and α-Ga."]}, "run_times": {"relaxation_and_ground_state": ["The learned potential PET-OMat, first guess at the structure, which DFT may not use (4 atoms): 7 s on 4 vCPUs (AMD EPYC).", "r²SCAN single point, 11 runs: from 9 s (4 atoms, 8×8×8 k-mesh, light settings) to 66 s (8 atoms, 768 k-points, spin-polarised) on 4 vCPUs (Intel Xeon), summing to 5.3 min.", "r²SCAN relaxation, 2 runs (4 atoms, 9×9×9 k-mesh, spin-polarised): 27 s (2 steps) and 29 s (6 steps) on 4 vCPUs (Intel Xeon).", "r²SCAN relaxation, 3 runs (spin-polarised): from 10 s (8 atoms, 384 k-points, 5 steps) to 27 s (4 atoms, 16×16×16 k-mesh, 4 steps) on 16 vCPUs, summing to 56 s.", "r²SCAN single point with band energies (8 atoms, 768 k-points, bands at 193 k-points, spin-polarised): 14 s on 16 vCPUs (AMD EPYC).", "Together these used 44 vCPU-minutes."]}}